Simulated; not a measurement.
{"case": "Bi in place of Ge or Si at the interface of Ge on Si₀.₂₅Ge₀.₇₅(001)", "method": "The results below are calculated by density functional theory, and not measured. Each follows the name of its functional. The learned potential PET-MAD relaxed 184 starting structures. From its lowest and displacements of the best, r²SCAN in our DFT code (PAW, 500 eV, Gaussian smearing of 0.1 eV) relaxed 23 to 0.02 eV/Å on a shifted 3×3 k-mesh, and gave the listed sites' values on 7×7. The cell keeps the clean superlattice's size. HSE06, also in our DFT code, ran on the whole cell at r²SCAN's structures. Its value is its difference from r²SCAN on 2×2, added to r²SCAN's. Taking that on 2×2 with another shift instead moves the energies and shifts that are given by up to 0.04 eV. Band edges are the bulk crystal's in the same functional, placed in the cell by the potential at its atoms. For the lower density, only each region's lowest site, and any undistorted rival of a distorted one, were relaxed again by r²SCAN in a wider cell, with spin where they had it and values on 4×4. The meshes leave a change of under about 0.03 eV between the densities unresolved. A site has spin only where a moment is given. Nothing has spin–orbit coupling.", "check_against_measurements": "Eight partition energies, of B, P and As between Si or Ge and SiGe and of Be and Zn at junctions on GaAs and InP, were compared with values worked out from measured concentrations, after scaling to the measured alloy where that differed. r²SCAN had the preferred side right in all eight and missed them by 0.05 eV (root mean square), and HSE06 by 0.07 eV, against 0.12 eV for guessing no preference. Arsenic was tested only against Ge, and the values on Si are means over two ordered alloys, of which that with 25% Ge gave P no preference. No measurement tested the segregation energies to the interface itself, the shifts, the offsets, any interstitial, any other dopant or host, or any other sort of junction.", "numerical_checks": "In 13 cases at such junctions, r²SCAN single points in VASP came within 0.02 eV of our DFT code's for one segregation energy each and any shift, and a finer k-mesh moved those by up to 0.02 eV. A longer search found no lower site for that energy. In eight more, with Li, Na, Cu, Br, Tl, Pb, Sc and Cd, r²SCAN in VASP came within 0.03 eV.", "limits": "This is one ordered interface at 0 K, with one dopant atom in each cell. It has no steps, dislocations, vacancies, clusters or second phases, which can dominate a real sample, and nothing tests whether so much of the dopant would dissolve.", "interface": "Calculated figures here are r²SCAN's, unless another method is named. The cell is a coherent (001) superlattice of 28 Å of Si₀.₂₅Ge₀.₇₅ and 29 Å of Ge, in the diamond structure, at r²SCAN's lattice constant of Si₀.₂₅Ge₀.₇₅ (a = 5.610 Å). The Ge is compressed by 1.2% in the plane. The Si₀.₂₅Ge₀.₇₅ is an ordered stand-in for the random alloy, in which every atom has one Si and three Ge neighbours. Its planes come in pairs, alternately of pure Ge and half Si, and it ends at both faces in one plane of pure Ge. The atoms and the period were relaxed in r²SCAN from the ideal lattice's sites. No intermixed or stepped interface was tried, and there are no dislocations.", "definitions": "The segregation energy is that of the cell with Bi on the lowest site found at the interface, less that with it on the lowest found in one side's interior, both in place of Ge or Si. It is negative where the dopant prefers the interface, which reaches from about 3.7 Å under the boundary to 2.9 Å over it. The boundary is the height at which Si₀.₂₅Ge₀.₇₅, below, meets Ge. The energies in sites count from that lowest site at the interface. Every cell is neutral and has one dopant, so in an interior too the dopants form a sheet. Its carriers can pass to the other side, 1 to 2 nm away, so that reference isn't a bulk crystal's at a set Fermi level. The shift is the rise that the dopant gives to the bands of Ge against those of Si₀.₂₅Ge₀.₇₅, from the electrostatic potential at each side's deep atoms, followed along its slope to the boundary. Only one of the cell's two interfaces is doped. An offset is the edge of Ge less that of Si₀.₂₅Ge₀.₇₅. Bi was also tried as an interstitial, with DFT only where the potential put that near the lowest. Sites that replace different atoms are compared at the chemical potentials that the crystals SiGe₃ and Ge set.", "warnings": ["The alloy is one ordered arrangement. In r²SCAN two such alloys on Si departed from a steady trend with Ge by about 0.1 eV in the conduction offset and 0.06 eV in donors' energies, so smaller values needn't have a random alloy's sign."], "dopant_density_in_1e14_per_cm2": 1.59, "segregation_energy_eV": {"from the interior of Si₀.₂₅Ge₀.₇₅": {"r2SCAN": 0.0, "HSE06": 0.0}, "from the interior of Ge": {"r2SCAN": -0.02, "HSE06": -0.01}}, "band_offset_shift_eV": {"r2SCAN": null, "HSE06": null}, "lowest_site_at_the_interface": {"relaxed_in": "r2SCAN", "place": "the third atomic layer of Si₀.₂₅Ge₀.₇₅", "sort": "in place of Ge", "height_over_the_boundary_A": -3.5, "neighbours": "1 Si at 2.66 Å and 3 Ge at 2.70 to 2.71 Å", "replaces_atom": 71}, "partition_energy_eV": {"inside Ge less inside Si₀.₂₅Ge₀.₇₅": {"r2SCAN": 0.02, "HSE06": 0.01}}, "band_offsets_eV": {"r2SCAN": {"clean": {"valence": 0.2, "conduction": 0.07}}, "HSE06": {"clean": {"valence": 0.21, "conduction": 0.06}}}, "at_a_lower_density_in_r2SCAN": {"dopant_density_in_1e14_per_cm2": 0.79, "segregation_energy_eV": {"from the interior of Si₀.₂₅Ge₀.₇₅": -0.02, "from the interior of Ge": 0.01}, "band_offset_shift_eV": null, "neighbours_at_the_interface": "1 Si at 2.66 Å and 3 Ge at 2.70 Å"}, "sites": [{"relaxed_in": "r2SCAN", "place": "the interior of Si₀.₂₅Ge₀.₇₅", "sort": "in place of Ge", "height_over_the_boundary_A": -16.1, "neighbours": "1 Si at 2.66 Å and 3 Ge at 2.70 Å", "replaces_atom": 33, "counts_as_the_interface": false, "energy_eV": {"r2SCAN": 0.0, "HSE06": 0.0}}, {"relaxed_in": "r2SCAN", "place": "the interior of Si₀.₂₅Ge₀.₇₅", "sort": "in place of Si", "height_over_the_boundary_A": -14.7, "neighbours": "1 Si at 2.66 Å and 3 Ge at 2.70 Å", "replaces_atom": 37, "counts_as_the_interface": false, "energy_eV": {"r2SCAN": 0.04}}, {"relaxed_in": "r2SCAN", "place": "the sixth atomic layer of Si₀.₂₅Ge₀.₇₅", "sort": "in place of Si", "height_over_the_boundary_A": -7.7, "neighbours": "1 Si at 2.66 Å and 3 Ge at 2.70 Å", "replaces_atom": 57, "counts_as_the_interface": false, "energy_eV": {"r2SCAN": 0.04}}, {"relaxed_in": "r2SCAN", "place": "the third atomic layer of Si₀.₂₅Ge₀.₇₅", "sort": "in place of Ge", "height_over_the_boundary_A": -3.5, "neighbours": "1 Si at 2.66 Å and 3 Ge at 2.70 to 2.71 Å", "replaces_atom": 71, "counts_as_the_interface": true, "energy_eV": {"r2SCAN": 0.0, "HSE06": 0.0}, "band_offset_shift_eV": {"r2SCAN": null, "HSE06": null}}, {"relaxed_in": "r2SCAN", "place": "the second atomic layer of Si₀.₂₅Ge₀.₇₅", "sort": "in place of Ge", "height_over_the_boundary_A": -2.1, "neighbours": "1 Si at 2.66 Å and 3 Ge at 2.70 to 2.71 Å", "replaces_atom": 75, "counts_as_the_interface": true, "energy_eV": {"r2SCAN": 0.0}, "band_offset_shift_eV": {"r2SCAN": null}}, {"relaxed_in": "r2SCAN", "place": "the first atomic layer of Si₀.₂₅Ge₀.₇₅", "sort": "in place of Ge", "height_over_the_boundary_A": -0.7, "neighbours": "1 Si at 2.66 Å and 3 Ge at 2.70 Å", "replaces_atom": 77, "counts_as_the_interface": true, "energy_eV": {"r2SCAN": 0.03}, "band_offset_shift_eV": {"r2SCAN": null}}, {"relaxed_in": "r2SCAN", "place": "the first atomic layer of Ge", "sort": "in place of Ge", "height_over_the_boundary_A": 0.7, "neighbours": "4 Ge at 2.70 Å", "replaces_atom": 81, "counts_as_the_interface": true, "energy_eV": {"r2SCAN": 0.0, "HSE06": 0.0}, "band_offset_shift_eV": {"r2SCAN": null, "HSE06": null}}, {"relaxed_in": "r2SCAN", "place": "the interior of Ge", "sort": "in place of Ge", "height_over_the_boundary_A": 13.6, "neighbours": "4 Ge at 2.70 Å", "replaces_atom": 117, "counts_as_the_interface": false, "energy_eV": {"r2SCAN": 0.02, "HSE06": 0.01}}], "change_in_an_electrons_potential_energy": {"about": "In r²SCAN, with the dopant on that lowest site: the median over the other atoms in slices of 4 Å, against the deep atoms of Si₀.₂₅Ge₀.₇₅.", "height_over_the_boundary_A": [-26, -22, -18, -14, -11, -6, -2, 2, 6, 10, 14, 18, 22, 26], "eV": [0.05, 0.04, 0.03, 0.01, -0.03, -0.18, -0.2, -0.11, -0.04, -0.01, 0.01, 0.02, 0.03, 0.04]}, "why_null": ["For r²SCAN's shift, HSE06's shift, the lower density's shift and a shift in sites: the doped cell has a partly filled band or bent bands, so that the shift depends on where it's read."], "structures": {"about": "Cartesian positions in Å, both relaxed in r²SCAN. The doped one has the lowest site at the interface, and began from PET-MAD's relaxed structure. Atoms count from 1.", "cell": [[7.9337, 0.0, 0.0], [0.0, 7.9337, 0.0], [0.0, 0.0, 56.6369]], "boundary_z": 28.04, "clean": ["Ge 3.970 2.015 0.713", "Ge 0.004 5.982 0.713", "Ge 3.971 5.920 0.713", "Ge 0.004 1.953 0.713", "Si 0.030 0.001 2.122", "Si 3.997 3.967 2.122", "Ge 3.938 0.001 2.108", "Ge -0.028 3.967 2.108", "Si 1.968 0.000 3.495", "Si 5.935 3.967 3.495", "Ge 5.970 0.001 3.479", "Ge 2.004 3.967 3.479", "Ge 1.986 1.965 4.889", "Ge 5.952 5.932 4.889", "Ge 1.985 5.969 4.889", "Ge 5.952 2.003 4.889", "Ge 3.969 2.007 6.322", "Ge 0.002 5.974 6.322", "Ge 3.969 5.927 6.322", "Ge 0.002 1.960 6.322", "Si 0.023 0.000 7.724", "Si 3.990 3.967 7.724", "Ge 3.944 0.000 7.723", "Ge -0.023 3.967 7.723", "Si 1.964 0.000 9.097", "Si 5.931 3.967 9.097", "Ge 5.973 0.000 9.094", "Ge 2.006 3.967 9.094", "Ge 1.984 1.962 10.497", "Ge 5.951 5.929 10.497", "Ge 1.984 5.972 10.497", "Ge 5.950 2.005 10.497", "Ge 3.967 2.005 11.931", "Ge 0.001 5.972 11.931", "Ge 3.967 5.928 11.930", "Ge 0.000 1.961 11.930", "Si 0.020 0.000 13.332", "Si 3.988 3.967 13.331", "Ge 3.945 0.000 13.333", "Ge -0.022 3.967 13.333", "Si 1.962 0.000 14.704", "Si 5.929 3.967 14.705", "Ge 5.972 -0.001 14.704", "Ge 2.006 3.966 14.704", "Ge 1.983 1.961 16.106", "Ge 5.949 5.928 16.106", "Ge 1.982 5.972 16.105", "Ge 5.949 2.005 16.106", "Ge 3.966 2.004 17.539", "Ge -0.001 5.971 17.539", "Ge 3.966 5.928 17.539", "Ge -0.001 1.961 17.539", "Si 0.019 0.000 18.939", "Si 3.986 3.966 18.939", "Ge 3.944 -0.001 18.942", "Ge -0.023 3.966 18.942", "Si 1.960 -0.001 20.312", "Si 5.927 3.966 20.312", "Ge 5.972 -0.001 20.313", "Ge 2.005 3.966 20.313", "Ge 1.981 1.960 21.714", "Ge 5.948 5.926 21.714", "Ge 1.981 5.973 21.714", "Ge 5.948 2.006 21.714", "Ge 3.964 2.002 23.147", "Ge -0.003 5.969 23.147", "Ge 3.964 5.931 23.147", "Ge -0.003 1.964 23.147", "Si 0.015 0.000 24.541", "Si 3.982 3.966 24.541", "Ge 3.946 -0.001 24.557", "Ge -0.021 3.966 24.557", "Si 1.952 -0.001 25.914", "Si 5.919 3.966 25.914", "Ge 5.978 -0.001 25.928", "Ge 2.011 3.966 25.929", "Ge 1.978 1.952 27.324", "Ge 5.945 5.919 27.324", "Ge 1.978 5.980 27.323", "Ge 5.945 2.013 27.323", "Ge 3.962 1.975 28.755", "Ge -0.005 5.942 28.755", "Ge 3.962 5.959 28.755", "Ge -0.005 1.992 28.755", "Ge -0.013 0.000 30.176", "Ge 3.954 3.967 30.176", "Ge 3.972 0.000 30.192", "Ge 0.005 3.967 30.192", "Ge 1.976 0.000 31.605", "Ge 5.943 3.967 31.606", "Ge 5.951 0.000 31.622", "Ge 1.984 3.967 31.621", "Ge 1.980 1.980 33.043", "Ge 5.947 5.946 33.044", "Ge 1.980 5.954 33.043", "Ge 5.947 1.987 33.043", "Ge 3.964 1.982 34.473", "Ge -0.003 5.949 34.473", "Ge 3.964 5.952 34.473", "Ge -0.003 1.985 34.473", "Ge -0.004 0.001 35.902", "Ge 3.963 3.967 35.901", "Ge 3.966 0.000 35.904", "Ge -0.001 3.967 35.904", "Ge 1.981 0.000 37.332", "Ge 5.948 3.967 37.331", "Ge 5.949 0.000 37.334", "Ge 1.982 3.967 37.334", "Ge 1.982 1.983 38.762", "Ge 5.948 5.950 38.762", "Ge 1.981 5.951 38.762", "Ge 5.948 1.984 38.762", "Ge 3.965 1.984 40.192", "Ge -0.002 5.950 40.192", "Ge 3.965 5.951 40.192", "Ge -0.002 1.984 40.192", "Ge -0.001 0.000 41.621", "Ge 3.966 3.967 41.622", "Ge 3.966 0.000 41.622", "Ge -0.001 3.967 41.622", "Ge 1.983 0.001 43.051", "Ge 5.950 3.967 43.052", "Ge 5.950 0.001 43.051", "Ge 1.983 3.968 43.051", "Ge 1.983 1.985 44.481", "Ge 5.950 5.951 44.481", "Ge 1.983 5.951 44.481", "Ge 5.950 1.984 44.481", "Ge 3.966 1.984 45.911", "Ge 0.000 5.951 45.911", "Ge 3.966 5.950 45.911", "Ge 0.000 1.983 45.911", "Ge 0.001 0.000 47.342", "Ge 3.968 3.967 47.342", "Ge 3.966 0.001 47.340", "Ge 0.000 3.967 47.340", "Ge 1.985 0.001 48.772", "Ge 5.952 3.968 48.772", "Ge 5.949 0.001 48.769", "Ge 1.983 3.968 48.769", "Ge 1.984 1.986 50.200", "Ge 5.951 5.953 50.200", "Ge 1.985 5.950 50.200", "Ge 5.951 1.983 50.200", "Ge 3.968 1.988 51.630", "Ge 0.001 5.955 51.630", "Ge 3.968 5.947 51.630", "Ge 0.001 1.980 51.630", "Ge 0.006 0.001 53.068", "Ge 3.972 3.967 53.068", "Ge 3.965 0.000 53.051", "Ge -0.002 3.968 53.052", "Ge 1.995 0.001 54.497", "Ge 5.961 3.967 54.498", "Ge 5.944 0.001 54.481", "Ge 1.976 3.968 54.481", "Ge 1.987 1.993 55.918", "Ge 5.954 5.960 55.918", "Ge 1.987 5.942 55.918", "Ge 5.954 1.975 55.918"], "doped": ["Ge 3.963 2.017 0.654", "Ge -0.004 5.984 0.654", "Ge 3.963 5.922 0.654", "Ge -0.004 1.956 0.654", "Si 0.023 0.003 2.059", "Si 3.989 3.970 2.060", "Ge 3.930 0.003 2.044", "Ge -0.036 3.970 2.045", "Si 1.960 0.003 3.427", "Si 5.927 3.969 3.428", "Ge 5.962 0.003 3.412", "Ge 1.996 3.969 3.413", "Ge 1.977 1.967 4.817", "Ge 5.943 5.935 4.817", "Ge 1.977 5.972 4.817", "Ge 5.943 2.004 4.817", "Ge 3.960 2.009 6.247", "Ge -0.007 5.977 6.245", "Ge 3.960 5.930 6.247", "Ge -0.007 1.962 6.245", "Si 0.014 0.002 7.644", "Si 3.981 3.969 7.644", "Ge 3.936 0.002 7.644", "Ge -0.031 3.969 7.640", "Si 1.955 0.002 9.014", "Si 5.924 3.969 9.010", "Ge 5.965 0.002 9.011", "Ge 1.996 3.969 9.006", "Ge 1.974 1.966 10.407", "Ge 5.943 5.929 10.407", "Ge 1.974 5.972 10.407", "Ge 5.943 2.009 10.407", "Ge 3.958 2.011 11.833", "Ge -0.008 5.973 11.839", "Ge 3.958 5.926 11.833", "Ge -0.008 1.964 11.839", "Si 0.012 0.002 13.234", "Si 3.980 3.968 13.236", "Ge 3.935 0.001 13.221", "Ge -0.031 3.968 13.241", "Si 1.960 0.001 14.594", "Si 5.919 3.968 14.609", "Ge 5.956 0.001 14.591", "Ge 2.000 3.968 14.607", "Ge 1.981 1.955 15.997", "Ge 5.935 5.937 15.997", "Ge 1.981 5.981 15.998", "Ge 5.935 1.999 15.997", "Ge 3.958 2.004 17.440", "Ge -0.009 5.988 17.412", "Ge 3.959 5.930 17.440", "Ge -0.008 1.946 17.412", "Si 0.015 0.000 18.834", "Si 3.980 3.967 18.838", "Ge 3.937 0.000 18.848", "Ge -0.034 3.966 18.772", "Si 1.951 0.000 20.216", "Si 5.950 3.966 20.168", "Ge 5.971 0.000 20.216", "Ge 1.966 3.967 20.167", "Ge 1.938 1.982 21.591", "Ge 5.986 5.903 21.588", "Ge 1.938 5.951 21.591", "Ge 5.986 2.029 21.588", "Ge 3.962 2.186 22.923", "Ge -0.005 5.962 23.084", "Ge 3.962 5.745 22.924", "Ge -0.005 1.970 23.084", "Si 0.019 -0.001 24.481", "Si 3.981 3.965 24.499", "Bi 3.960 -0.001 24.509", "Ge -0.022 3.966 24.503", "Si 1.770 -0.001 26.024", "Si 5.927 3.966 25.872", "Ge 6.178 -0.001 26.058", "Ge 2.002 3.966 25.887", "Ge 1.951 1.987 27.340", "Ge 5.969 5.877 27.345", "Ge 1.952 5.945 27.340", "Ge 5.970 2.055 27.345", "Ge 3.960 1.979 28.745", "Ge -0.003 5.906 28.800", "Ge 3.960 5.955 28.746", "Ge -0.004 2.028 28.801", "Ge -0.012 0.000 30.173", "Ge 3.955 3.967 30.179", "Ge 3.972 0.000 30.182", "Ge 0.006 3.967 30.268", "Ge 1.979 0.001 31.601", "Ge 5.927 3.969 31.634", "Ge 5.949 0.001 31.617", "Ge 2.002 3.968 31.651", "Ge 1.989 1.973 33.051", "Ge 5.939 5.956 33.051", "Ge 1.989 5.964 33.051", "Ge 5.939 1.981 33.051", "Ge 3.964 1.976 34.485", "Ge -0.003 5.954 34.469", "Ge 3.964 5.963 34.486", "Ge -0.003 1.984 34.469", "Ge -0.005 0.002 35.899", "Ge 3.962 3.969 35.900", "Ge 3.965 0.002 35.919", "Ge -0.002 3.969 35.896", "Ge 1.975 0.003 37.332", "Ge 5.948 3.969 37.323", "Ge 5.952 0.002 37.334", "Ge 1.979 3.969 37.326", "Ge 1.977 1.987 38.755", "Ge 5.948 5.950 38.755", "Ge 1.977 5.951 38.755", "Ge 5.948 1.988 38.755", "Ge 3.963 1.987 40.179", "Ge -0.004 5.951 40.183", "Ge 3.963 5.952 40.179", "Ge -0.004 1.988 40.183", "Ge -0.005 0.003 41.607", "Ge 3.962 3.970 41.606", "Ge 3.962 0.003 41.604", "Ge -0.005 3.970 41.610", "Ge 1.979 0.003 43.032", "Ge 5.945 3.970 43.034", "Ge 5.945 0.003 43.032", "Ge 1.979 3.970 43.034", "Ge 1.979 1.986 44.459", "Ge 5.944 5.954 44.459", "Ge 1.979 5.954 44.459", "Ge 5.944 1.986 44.459", "Ge 3.962 1.987 45.885", "Ge -0.005 5.954 45.884", "Ge 3.962 5.953 45.885", "Ge -0.005 1.986 45.884", "Ge -0.005 0.003 47.312", "Ge 3.962 3.970 47.312", "Ge 3.961 0.003 47.310", "Ge -0.006 3.970 47.308", "Ge 1.979 0.003 48.738", "Ge 5.947 3.970 48.737", "Ge 5.943 0.003 48.735", "Ge 1.976 3.970 48.735", "Ge 1.978 1.988 50.162", "Ge 5.945 5.955 50.162", "Ge 1.978 5.952 50.162", "Ge 5.945 1.985 50.162", "Ge 3.961 1.991 51.588", "Ge -0.005 5.957 51.588", "Ge 3.961 5.949 51.588", "Ge -0.005 1.982 51.588", "Ge -0.001 0.003 53.022", "Ge 3.965 3.970 53.022", "Ge 3.957 0.003 53.005", "Ge -0.009 3.970 53.005", "Ge 1.987 0.003 54.448", "Ge 5.954 3.970 54.448", "Ge 5.936 0.003 54.431", "Ge 1.969 3.970 54.431", "Ge 1.979 1.995 55.864", "Ge 5.946 5.962 55.864", "Ge 1.979 5.944 55.864", "Ge 5.946 1.977 55.864"]}, "run_times": ["r²SCAN relaxation in our DFT code, 24 runs (160 atoms): 164 to 751 s each on 16 vCPUs (AMD EPYC, Intel Xeon).", "search of the dopant's sites with the learned potential PET-MAD (160 atoms): 365 s on 16 vCPUs (Intel Xeon).", "r²SCAN single point in our DFT code, 12 runs (2 to 160 atoms): 6 to 110 s each on 16 vCPUs (AMD EPYC).", "r²SCAN single point in our DFT code, 17 runs (160 atoms): 228 to 592 s each on 32 vCPUs (AMD EPYC).", "HSE06 single point in our DFT code, 10 runs (160 atoms): 149 to 246 s each on 32 vCPUs (AMD EPYC).", "HSE06 single point in our DFT code, 2 runs (2 to 8 atoms): 11 to 18 s each on 16 vCPUs (AMD EPYC).", "r²SCAN relaxation in our DFT code, 4 runs (320 atoms): 189 to 499 s each on 32 vCPUs (AMD EPYC).", "r²SCAN single point in our DFT code, 4 runs (320 atoms): 336 to 1,143 s each on 60 vCPUs (AMD EPYC, Intel Xeon).", "r²SCAN band edges of a bulk crystal in our DFT code, 4 runs (2 to 8 atoms): 4 to 10 s each on 16 vCPUs (AMD EPYC).", "HSE06 band edges of a bulk crystal in our DFT code, 2 runs (2 to 8 atoms): 7 to 23 s each on 16 vCPUs (AMD EPYC)."]}